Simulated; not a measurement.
{"title": "Nb dissolved in Os", "series": ["Guests in Os, on the host's site", "Nb in elemental metals, on the host's site"], "method": "Plane-wave PAW DFT in our DFT code, in a neutral periodic cell of the ideal crystal, of fixed size, at 0 K, with no zero-point energy or spin–orbit coupling. The learned potential PET-OMat-S 1.0 proposed starting structures, and gives none of the values. r²SCAN relaxed them with quicker settings: a 3×3×2 k-mesh, a smearing of 0.2 eV, coarser grids, larger cores for a host's late metals, and plane waves that fade out around 390 eV. r²SCAN's energies are single points at those structures, on a 6×6×5 mesh (interpolated from a coarser one) with that cutoff at 570 eV and a search for lower electronic and magnetic states, and are extrapolated from a smearing of 0.1 eV to none. PBEsol, RPBE and optB86b-vdW gave single points on the coarse mesh, with spin only where r²SCAN has moments and with those structures stretched to each one's own lattice, and take r²SCAN's correction for the mesh.", "definitions": "A solution energy is that of putting one guest atom in the crystal, and is positive where that costs energy. The guest comes from body-centred cubic Nb. A removed host atom joins the host. A relaxation volume is by how much the defect would swell the crystal at a fixed shape (which the bulk modulus also assumes), from the cell's pressure. The strain energy is roughly what that swelling would take off the solution energy, and hasn't been taken off. A route's highest saddle includes the making of any vacancy, and so is its activation energy in equilibrium, along its easiest direction. Routes and sites that aren't listed aren't compared, and may be lower.", "known_errors": "These solution energies haven't been checked against measurements. In metals, solutes' activation energies by vacancies were on average 6% off the measured ones, and their differences 74%. That misses our mark for the differences. In tests, a final mesh 1.6 times as dense moved 9 solution energies by 0.03 eV on average (0.9% of their size, and 0.06 eV at most). Cells of twice the size moved 15 solution energies by 0.05 eV on average (1.4% of their size, and 0.19 eV at most). VASP in our DFT code's place moved 9 solution energies by 0.01 eV on average (0.3% of their size, and 0.03 eV at most).", "host": {"name": "Os", "structure": "hexagonal close-packed", "space_group": "P6_3/mmc (194)", "r²SCAN lattice constants, Å": [2.738, 2.738, 4.318], "r²SCAN bulk modulus, GPa": 427, "supercell": "96 sites, at least 10.95 Å from their images"}, "sites": {"on the Os site": {"solution energy, eV": {"r²SCAN": -0.58, "PBEsol": -0.49, "RPBE": -0.53, "optB86b-vdW": -0.58}, "agreement": "r²SCAN, PBEsol, RPBE and optB86b-vdW put it from -0.58 to -0.49 eV, a spread of 16% of r²SCAN's value.", "in r²SCAN": {"guest's nearest atoms' distances, Å": {"Os": [2.7, 2.7, 2.7, 2.7, 2.7, 2.7, 2.77, 2.77, 2.77, 2.77, 2.77, 2.77]}, "guest's Bader charge, e": 1.43, "guest's Bader volume, Å³": 10.9, "guest's moment, μB": 0.0, "relaxation volume, Å³": 3.3, "those distances in the perfect crystal, Å": {"Os": [2.68, 2.68, 2.68, 2.68, 2.68, 2.68, 2.74, 2.74, 2.74, 2.74, 2.74, 2.74]}, "guest's distance from the site, Å": 0.0, "largest move of a host atom, Å": 0.03, "strain energy of the fixed cell, eV": 0.01, "atoms around the guest (x y z from it, Å)": "Os 1.39 -0.80 -2.18; Os -1.39 -0.80 -2.18; Os -1.39 -0.80 2.18; Os 0.00 1.60 -2.18; Os 1.39 -0.80 2.18; Os 0.00 1.60 2.18; Os 1.38 -2.40 0.00; Os -1.38 -2.40 0.00; Os 2.77 0.01 0.00; Os -2.77 0.01 0.00; Os -1.39 2.40 0.00; Os 1.39 2.40 0.00"}}}, "compared": {"each route's highest saddle over the guest on its lowest site, eV": {"by vacancies": {"r²SCAN": 6.27, "PBEsol": 6.53, "RPBE": 5.88, "optB86b-vdW": 6.22}}}, "run_times": ["r²SCAN relaxation of the perfect supercell, in our DFT code (96 atoms): 90 s on 16 vCPUs (AMD EPYC).", "r²SCAN single points at the full cutoff, on the fine mesh with a search for lower electronic states, and on the coarse mesh, in our DFT code (96 atoms): 1,762 s on 16 vCPUs (AMD EPYC).", "single points in PBEsol, RPBE, optB86b-vdW, in our DFT code (96 atoms): 238 s on 8 vCPUs (AMD EPYC).", "relaxations of a reference crystal or molecule in each functional, in our DFT code, 4 runs (1 to 2 atoms): 7 to 20 s each on 8 vCPUs (AMD EPYC).", "a search for single sites' forms with the learned potential PET-OMat-S 1.0, which only proposes structures (96 atoms): 46 s on 4 vCPUs (AMD EPYC).", "r²SCAN relaxations of one site, in our DFT code (96 atoms): 410 s on 8 vCPUs (AMD EPYC 9755).", "r²SCAN single points at the full cutoff, on the fine mesh with a search for lower electronic states, and on the coarse mesh, in our DFT code (96 atoms): 57 s on one H100.", "single points in PBEsol, RPBE, optB86b-vdW, in our DFT code (96 atoms): 21 s on one H100."]}